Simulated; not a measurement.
{"formula": "BaCu13", "space_group": "Fm-3c", "property": "relaxed structure and formation energy", "method": {"name": "r²SCAN", "program": "dft", "known_error": "On alloys and other crystals with few anions or none in our tests, it missed measured formation enthalpies by 0.05 eV per atom and volumes by 1.5% on average. Its competing phases and elements may have used one too. Put on one zero, their energies agreed within 0.13 meV per atom in nine of ten, but about one magnetic run in fifty ended in another state."}, "notes": ["A learned potential took the relaxation's first steps, and DFT finished it. No distortion of lower symmetry was looked for, except any that an order of spins or orbitals brings, so the crystal may be unstable against one.", "The hull is built from a list of measured and predicted phases of these elements, in the same method. Most of those were relaxed by a learned potential and then loosely by DFT, which in a few left the potential's cell as it was.", "In our tests the cohesive energies of 22 transition metals missed by 0.4 eV per atom on average, and a compound carries its elements' errors in proportion.", "The states at the Fermi level are averaged over about 0.1 eV.", "A label such as Cu1 counts that element's sites, in the structure's order.", "The formation energy is relative to bcc Ba and fcc Cu.", "Our list of phases has no other structure of this formula, so none was compared."], "values": {"formation_energy_eV_per_atom": -0.011, "energy_above_hull_meV_per_atom": 0, "cohesive_energy_eV_per_atom": 3.77, "band_gap_eV": 0.0, "states_at_fermi_level_per_eV_per_atom": 0.33, "unenhanced_sommerfeld_coefficient_mJ_per_K2_per_mol_of_atoms": 0.77, "density_g_per_cm3": 8.19, "volume_Å3_per_atom": 13.95, "magnetic_order": "none", "dimensions_of_bonding": 3, "is_polar": false, "nearest_neighbours_Å": {"Cu–Cu": 2.47, "Ba–Cu": 3.4}, "neighbours": {"Ba": "24 Cu at 3.40 Å", "Cu1": "12 Cu at 2.47 Å [icosahedron]", "Cu2": "10 Cu at 2.47 to 2.65 Å and 2 Ba at 3.40 Å"}, "lowest_mixture_of_other_formulas": [{"formula": "Cu", "share_of_atoms": 0.714}, {"formula": "BaCu3", "space_group": "R-3m", "share_of_atoms": 0.286, "formation_energy_eV_per_atom": -0.028, "structure_is_from": "Alexandria"}], "energy_above_that_mixture_meV_per_atom": -3}, "measured": ["The measured Debye temperature is 307 K, from the low-temperature heat capacity, on a single crystal (Jesche et al., arXiv:1311.0027, 2013).", "The measured Sommerfeld coefficient is 27 mJ/K² per mole of formula units, from the low-temperature heat capacity, on a single crystal (Jesche et al., arXiv:1311.0027, 2013).", "Measured: Sommerfeld coefficient 1.93 mJ/(K² mol of atoms) (from the low-temperature heat capacity, on a single crystal)."], "structure": {"cell": {"a": 11.605}, "sites": [["Ba", "8a", 0.25, 0.25, 0.25], ["Cu", "8b", 0, 0, 0], ["Cu", "96i", 0, 0.1142, 0.1792]], "relaxed_in": "r²SCAN", "before_relaxation": {"source": "a calculated one from the Materials Project", "space_group": "Fm-3c", "cell": {"a": 11.607}, "sites": [["Ba", "8a", 0.25, 0.25, 0.25], ["Cu", "8b", 0, 0, 0], ["Cu", "96i", 0, 0.1145, 0.1795]]}}, "notes_on_the_results": {"notes": ["The relaxed crystal is itself among the listed phases, one from the Materials Project, and the Materials Project or the COD lists a sample in its space group.", "No lower state came from starting with parallel spins."]}, "run_times": {"relaxation_and_ground_state": ["r²SCAN single point, 3 runs (28 atoms): from 25 s (5×5×5 k-mesh, light settings) to 41 s (6×6×6 k-mesh) on 4 vCPUs (AMD EPYC), summing to 95 s.", "r²SCAN single point, 2 runs (28 atoms, 5×5×5 k-mesh, spin-polarised, light settings): 22 to 25 s each on 16 vCPUs.", "r²SCAN relaxation (28 atoms, 5×5×5 k-mesh, 6 steps): 19 s on 16 vCPUs (Intel Xeon).", "r²SCAN single point with band energies (28 atoms, 5×5×5 k-mesh, bands at 29 k-points): 33 s on 16 vCPUs (AMD EPYC).", "Together these used 33 vCPU-minutes."]}}